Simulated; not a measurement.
{"formula": "PdTaF6", "space_group": "C2/m", "property": "band gap", "method": {"name": "HSE06, without phonons or spin–orbit coupling", "program": "dft", "known_error": "In our one test on a magnet of a 4d or 5d metal HSE06's gap was about 2 eV wider than the measured one, and in 44 magnetic insulators of 3d metals it missed by 0.7 eV on average."}, "notes": ["Whether the gap is direct is judged in the zone of the magnetic cell, which is twice as large as the crystal's primitive cell and folds its bands.", "Excitations within a partly filled d shell can absorb light far below this gap.", "Spin–orbit coupling, which is left out, may change this gap.", "The remaining notes are on the crystal's structure and ground state.", "r²SCAN+rVV10 can choose the wrong magnetic order, or give one to a crystal that really has none."], "structure": {"cell": {"a": 7.681, "b": 6.018, "c": 5.337, "beta": 109.67}, "sites": [["Pd", "2a", 0, 0, 0], ["Ta", "2d", 0, 0.5, 0.5], ["F", "4i", 0.2586, 0, 0.5187], ["F", "8j", 0.072, 0.2773, 0.7723]], "relaxed_in": "r²SCAN+rVV10", "starting_structure": "a calculated one from the Alexandria database"}, "values": {"band_gap_eV": 3.43, "gap_type": "indirect, but nearly direct", "least_direct_gap_eV": 3.45, "band_gap_with_spin_orbit_eV": null, "sizes_of_the_largest_moments_within_atomic_spheres_μB": {"Pd": 0.83}}, "ground_state": {"method": "r²SCAN+rVV10", "program": "dft", "energy_above_hull_meV_per_atom": 96, "band_gap_eV": 1.39, "band_gap_with_spin_orbit_eV": 1.34, "magnetic_order": "antiferromagnetic"}, "notes_on_the_results": {"notes": ["HSE06 with spin–orbit coupling isn't set up here for magnets. The change that the coupling makes in r²SCAN+rVV10 would leave a gap of 3.38 eV, but what it does to this partly filled shell there needn't hold in HSE06.", "The remaining notes are on the crystal's structure and ground state.", "The crystal's relaxation began in space group P-1 with 8 atoms in the primitive cell, and ended within 0.03 Å of the higher symmetry of space group C2/m."]}, "run_times": {"this_property": ["HSE06 single point with band energies (16 atoms, 32 k-points, bands at 6 k-points, spin-polarised): 47 s on 16 vCPUs (AMD EPYC)."]}}